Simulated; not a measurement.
{"formula": "YPdAl4Ge2", "space_group": "R-3m", "property": "orbital make-up of the electronic states", "method": {"name": "r²SCAN, with Löwdin's projections of the states", "program": "our DFT code", "known_error": "In our tests on 61 crystals, our DFT code and VASP agreed within 0.05 eV on a centre and 1 point on a share nine times in ten, but another choice of orbitals often changes a share by 10 to 60% of itself, and typically moves a centre by 0.1 eV, or by 0.3 for an early metal's d and 0.7 for a metal's p."}, "notes": ["Our DFT code projects the states on free atoms' orbitals, made orthogonal by Löwdin's method, and our own script averages over energy, so counts and shares are approximate.", "A shell's centre is the mean energy of the middle 80% of its filled states, over all its element's atoms, and its marks are the means around their 10% and 90% points. Its count includes its share of the bonds, so a formally empty shell has one too.", "Energies are from the Fermi level, and states are counted down to −12 eV, or −17 for Y 4d, Al 3p, Ge 4s and Ge 4p. A shell may have gaps between its marks, so its centre is a mean and needn't be a level. Weight in a distant band can pull a mark far out, and the centre too.", "Densities of states are of both spins, and are converged to about 5%, except beside narrow peaks and in dips. Those at the Fermi level are averaged over about 0.1 eV, so beside a steep edge they take in its tail.", "The rest of the states lies in shells that aren't named, such as most elements' outer s, or in no orbital, as between the atoms. Most metals' empty p shells aren't projected on, so their neighbours' counts and shares take in part of that weight.", "The d shell of Y is wide enough to take in part of the neighbours' states, so its weight in the filled states and at the Fermi level can be too high."], "structure": {"cell": {"a": 4.146, "c": 31.274}, "sites": [["Y", "3a", 0, 0, 0], ["Pd", "3b", 0, 0, 0.5], ["Al", "6c", 0, 0, 0.1917], ["Al", "6c", 0, 0, 0.4196], ["Ge", "6c", 0, 0, 0.2776]], "relaxed_in": "r²SCAN", "starting_structure": "a calculated one, made by putting other elements into a structure from the Materials Project or the Crystallography Open Database and relaxing it with the learned potential PET-OMat"}, "values": {"filled_shells": {"Y 4d": {"electrons_per_atom": 2.0, "centre_eV": -2.94, "lower_mark_eV": -8.0, "upper_mark_eV": -0.8}, "Pd 4d": {"electrons_per_atom": 9.3, "centre_eV": -4.77, "lower_mark_eV": -6.0, "upper_mark_eV": -3.2}, "Al 3p": {"electrons_per_atom": 2.0, "centre_eV": -4.03, "lower_mark_eV": -9.1, "upper_mark_eV": -0.9}, "Ge 4s": {"electrons_per_atom": 1.3, "centre_eV": -9.12, "lower_mark_eV": -10.7, "upper_mark_eV": -4.9}, "Ge 4p": {"electrons_per_atom": 3.2, "centre_eV": -3.09, "lower_mark_eV": -6.0, "upper_mark_eV": -1.1}}, "states_at_the_fermi_level_per_eV_per_atom": 0.19, "mean_states_per_eV_per_atom_in_ranges_from_the_fermi_level": {"−1.5 to 0 eV": 0.28, "−0.3 to 0 eV": 0.17, "0 to 0.3 eV": 0.19, "0 to 1.5 eV": 0.26}, "shares_at_the_fermi_level_percent": {"Al 3p": 40, "Y 4d": 20, "Ge 4p": 18, "Pd 4d": 5, "Ge 4s": 1, "the rest": 16}, "states_at_the_fermi_level_per_eV_per_atom_of_its_element": {"Y 4d": 0.3, "Pd 4d": 0.068, "Al 3p": 0.15, "Ge 4s": 0.008, "Ge 4p": 0.14}}, "ground_state": {"method": "r²SCAN", "program": "our DFT code", "energy_above_hull_meV_per_atom": 0, "magnetic_order": "none"}, "notes_on_the_results": {"notes": ["Within 1.5 eV of the Fermi level the density of states, per eV and atom and averaged over about 0.1 eV, is highest (0.45) at the upper end of that range. Within 1.5 eV of the Fermi level it is lowest (0.16) at −0.10 eV."]}, "run_times": {"this_property": ["Our DFT code, r²SCAN single point with density of states (8 atoms, 10×10×10 k-mesh, 18×18×18 k-mesh for the density of states): 27 s on 16 vCPUs (AMD EPYC)."]}}